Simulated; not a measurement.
{"material": "amorphous SiO₂/largely crystalline HfO₂ with an oxide layer of 75% Sr and 25% Al", "family": "dipole layers between amorphous silica and largely crystalline hafnia", "design": {"dopant": "Al", "codopant": "Sr", "share": 75}, "added_cations_1e14_per_cm2": {"Al": 1.81, "Sr": 5.44}, "method": "Learned potentials made this structure. NEP89 quenched the two films, and PET-MAD relaxed them, and then, with every mass set to 25 u, melted the middle of the stack at 5000 K, held it at 3200 K for 4.5 ps, cooled it to 1400 K in 9 ps and then to 100 K, and relaxed it. r²SCAN at 500 eV (PAW, Γ point, dipole correction) then relaxed it for up to 12 steps, towards 0.12 eV/Å. Atoms tagged 0 stayed where the potentials put them, and those tagged 2 moved as one body. The undoped stacks' and crystalline oxides' values were calculated beforehand in the DFT code, with the same PAW files. A threshold shift is the vacuum step of a blank, which is the same stack with a layer of HfO₂, less this stack's.", "check_against_measurements": "This method missed its check: for six elements, differences between mean shifts were 0.32 V off, where 0.25 was allowed and predicting no change gives 0.44. That supports a large change's direction, and not its size. The other quantities are unchecked. Measured with Al alone, in other stacks: +40 mV for each 10¹⁴/cm² (Suarez-Segovia et al., IEEE Electron Device Letters), and +0.12 V for 0.56 nm of its oxide (Zheng et al., IEEE Transactions on Electron Devices, 2022). Measured with Sr alone, in other stacks: the most negative of five caps of unknown dose (Kirsch et al., Applied Physics Letters, 2008), whose shifts were 0.25 to 0.6 V in size (Sivasubramani et al., VLSI Symposium 2007).", "limits": "There is no silicon channel, gate metal or fixed charge, and the layer was put at the interface by hand. The potentials have no explicit long-range electrostatics. PET-MAD's energies favour large dipoles more than r²SCAN's do, so it probably exaggerates differences between layers. The slab's free faces can set its gap. The melt's height is fixed by an assumed volume for each oxide, which the added thickness mostly repeats.", "note": "This is one small glass. Its step scatters from glass to glass by 0.6 to 1.2 V, depending on the layer, so only the mean of many is a prediction. A state's shares are as the DFT code divides it among the atoms, and another division would give other shares.", "zero_of_the_shifts": "The blank only adds HfO₂ to HfO₂, which should shift nothing, yet its vacuum step lies 0.26 ± 0.05 V from that of the stack with no layer, for an unknown cause. So the zero of these shifts is unsure by about that much, and those from the blank were mostly more negative than the measured ones.", "threshold_shift_of_all_cells_V": {"mean": -0.864, "standard_error": 0.083, "cells": 128, "mean_from_the_stack_with_no_layer": -0.599}, "r2SCAN": {"vacuum_step_hafnia_less_silica_eV": -0.39, "slab_gap_eV": 4.278, "highest_filled_state_shares": {"Si": 0.01, "O": 0.97, "Hf": 0.01, "Sr": 0.01, "Al": 0.0}, "lowest_empty_state_shares": {"Si": 0.16, "O": 0.69, "Hf": 0.03, "Sr": 0.11, "Al": 0.01}, "threshold_shift_V": -1.215, "largest_force_left_eV_per_angstrom": 0.082, "dopants": {"Al": {"effective_coordination_number": 3.98, "oxygen_bond_angstrom": 1.756, "share_of_its_oxygens_on_Si": 0.5, "share_of_its_oxygens_on_Hf": 0.38}, "Sr": {"effective_coordination_number": 5.29, "oxygen_bond_angstrom": 2.576, "share_of_its_oxygens_on_Si": 0.52, "share_of_its_oxygens_on_Hf": 0.62}}, "Si_O_Si_bridges": 40, "oxygens_on_one_Si": 16, "O_O_bonds": 0}, "structure_from_the_learned_potentials": {"cell_angstrom": [10.5, 10.5, 29.0], "elements": "Si Si O O Si O O Si O Si Si Si O O O O Si Si O O O O Si O O O O O Si O Si O O O O O Si O Si O Si O O O O O O O O O Si O Si Si Si Si O Si O O O O O Si Si O O O O O O Si O Hf O Hf O O O O O O O O O Hf O Hf Hf O O O O O O Hf Hf O Hf Hf O O O O O O Hf Hf O Hf Hf Hf O O Hf O Hf O O Hf O Hf O O Hf Hf O Hf O O O O O O Hf O O O O Hf O Hf O O Sr O O Sr O Al O Sr Sr O Sr Sr Al O O O O", "tags": "01100001000110100010110101011010010101101011100000010111000111101101010122212111112121121221121211112112222111212221222222221211222111221122111111111111111111111", "positions_angstrom": [[4.136, 7.156, 6.316], [8.496, 9.529, 12.41], [7.433, 2.408, 10.796], [8.192, 3.64, 8.634], [0.783, 10.255, 5.968], [3.46, 0.611, 9.0], [5.888, 6.121, 8.535], [2.76, 6.594, 10.826], [10.328, 5.417, 7.913], [1.398, 2.364, 6.462], [1.23, 7.497, 5.887], [3.691, 3.912, 14.844], [9.587, 8.232, 11.984], [1.045, 3.868, 6.038], [2.377, 2.819, 9.855], [9.166, 0.664, 8.833], [3.33, 0.616, 7.393], [4.938, 7.411, 8.931], [2.548, 7.273, 12.233], [4.761, 0.127, 6.853], [3.05, 0.904, 11.692], [2.194, 4.234, 14.241], [5.347, 4.935, 7.512], [8.603, 4.91, 17.748], [4.253, 4.158, 8.422], [7.856, 9.369, 10.852], [7.31, 9.97, 7.069], [1.414, 6.657, 9.856], [8.609, 7.912, 10.675], [4.71, 5.647, 6.197], [8.588, 3.347, 10.178], [0.608, 2.029, 7.842], [0.932, 1.259, 5.332], [1.073, 0.579, 10.056], [3.703, 7.352, 7.875], [3.28, 5.055, 10.764], [5.804, 9.42, 7.137], [4.8, 2.8, 10.469], [9.901, 5.369, 16.875], [8.168, 1.87, 6.688], [10.494, 1.479, 9.236], [9.794, 10.191, 6.564], [9.36, 0.37, 12.699], [7.452, 9.069, 13.508], [0.27, 9.744, 14.522], [0.265, 6.257, 5.444], [1.03, 7.616, 7.516], [5.348, 8.243, 6.069], [2.071, 10.156, 6.986], [5.714, 8.797, 8.641], [7.937, 3.423, 7.061], [10.045, 2.674, 10.222], [8.584, 0.428, 7.311], [2.581, 1.24, 10.208], [3.678, 3.785, 9.871], [7.472, 5.437, 11.903], [6.418, 3.913, 6.884], [10.377, 4.962, 6.351], [2.784, 7.264, 5.459], [4.202, 7.405, 10.368], [4.979, 4.82, 14.501], [8.753, 4.625, 11.222], [6.183, 4.485, 11.722], [0.256, 6.779, 8.682], [6.039, 2.858, 11.499], [3.263, 3.718, 16.432], [2.973, 2.084, 6.763], [9.444, 7.487, 9.355], [0.846, 8.879, 5.117], [0.399, 2.009, 14.183], [8.918, 4.305, 6.106], [10.016, 0.634, 14.25], [3.572, 0.272, 23.819], [10.192, 7.269, 22.356], [6.058, 2.02, 22.056], [6.015, 7.334, 18.265], [6.056, 5.519, 22.063], [10.022, 7.299, 20.22], [4.773, 0.19, 20.23], [8.208, 3.587, 15.029], [9.888, 3.757, 20.224], [10.019, 0.43, 20.178], [0.807, 9.018, 22.063], [0.2, 4.05, 16.347], [0.805, 5.52, 22.069], [6.842, 5.092, 15.331], [8.823, 0.756, 15.322], [2.279, 2.02, 23.448], [1.544, 2.784, 15.738], [8.821, 3.768, 23.824], [8.782, 2.025, 21.86], [4.754, 9.082, 18.025], [6.271, 3.618, 16.595], [3.534, 2.027, 21.864], [7.528, 0.237, 20.006], [10.192, 3.77, 22.352], [0.702, 0.776, 18.391], [3.693, 2.24, 14.451], [7.837, 2.131, 16.425], [8.63, 2.102, 19.781], [6.057, 9.019, 22.06], [7.381, 9.105, 18.073], [9.473, 6.265, 15.621], [3.533, 9.018, 21.867], [3.57, 3.769, 23.822], [8.779, 5.518, 21.867], [2.278, 5.518, 23.452], [3.601, 8.915, 19.755], [4.382, 3.578, 20.121], [6.138, 0.244, 18.488], [2.278, 9.018, 23.451], [8.661, 9.059, 19.68], [8.821, 0.272, 23.814], [8.819, 7.269, 23.826], [7.527, 9.018, 23.448], [7.6, 7.124, 19.524], [10.195, 0.27, 22.347], [6.38, 3.768, 23.873], [3.53, 5.518, 21.866], [7.529, 2.02, 23.444], [3.569, 7.268, 23.82], [4.945, 0.27, 22.349], [6.382, 0.271, 23.873], [1.13, 3.768, 23.879], [8.707, 5.391, 19.735], [7.527, 5.518, 23.45], [7.103, 2.1, 18.45], [3.366, 1.783, 19.765], [1.132, 0.27, 23.874], [1.129, 7.271, 23.883], [6.379, 7.27, 23.876], [10.236, 9.109, 18.262], [6.429, 0.658, 16.492], [2.307, 10.479, 19.369], [4.941, 3.769, 22.348], [8.781, 9.016, 21.865], [1.69, 2.473, 18.99], [2.222, 7.621, 19.183], [0.807, 2.021, 22.06], [4.942, 7.267, 22.35], [4.597, 1.785, 18.199], [5.717, 3.682, 18.552], [4.917, 7.467, 20.173], [7.256, 4.032, 19.911], [5.248, 8.191, 12.799], [9.47, 1.787, 17.889], [7.419, 6.824, 11.02], [10.117, 4.608, 13.808], [5.083, 5.556, 18.262], [4.142, 1.152, 13.096], [6.652, 6.845, 16.359], [8.536, 8.663, 15.773], [1.531, 9.389, 12.578], [1.656, 0.99, 16.628], [4.005, 0.288, 16.072], [2.712, 5.22, 19.28], [0.554, 7.636, 18.806], [5.682, 1.871, 12.682], [0.359, 6.101, 17.988], [4.046, 10.023, 13.725], [7.639, 5.782, 13.446]]}, "structure_after_r2SCAN": {"cell_angstrom": [10.5, 10.5, 29.0], "elements": "Si Si O O Si O O Si O Si Si Si O O O O Si Si O O O O Si O O O O O Si O Si O O O O O Si O Si O Si O O O O O O O O O Si O Si Si Si Si O Si O O O O O Si Si O O O O O O Si O Hf O Hf O O O O O O O O O Hf O Hf Hf O O O O O O Hf Hf O Hf Hf O O O O O O Hf Hf O Hf Hf Hf O O Hf O Hf O O Hf O Hf O O Hf Hf O Hf O O O O O O Hf O O O O Hf O Hf O O Sr O O Sr O Al O Sr Sr O Sr Sr Al O O O O", "tags": "01100001000110100010110101011010010101101011100000010111000111101101010122212111112121121221121211112112222111212221222222221211222111221122111111111111111111111", "positions_angstrom": [[4.136, 7.156, 6.316], [8.419, 9.43, 12.364], [7.43, 2.319, 10.74], [8.192, 3.64, 8.634], [0.783, 10.255, 5.968], [3.46, 0.611, 9.0], [5.888, 6.121, 8.535], [2.768, 6.551, 10.82], [10.328, 5.417, 7.913], [1.398, 2.364, 6.462], [1.23, 7.497, 5.887], [3.614, 3.732, 14.791], [9.52, 8.133, 11.958], [1.045, 3.868, 6.038], [2.362, 2.794, 9.858], [9.166, 0.664, 8.833], [3.33, 0.616, 7.393], [4.938, 7.411, 8.931], [2.563, 7.182, 12.248], [4.761, 0.127, 6.853], [3.03, 0.837, 11.681], [2.113, 4.04, 14.197], [5.347, 4.935, 7.512], [8.452, 4.758, 17.636], [4.253, 4.158, 8.422], [7.814, 9.286, 10.794], [7.31, 9.97, 7.069], [1.411, 6.643, 9.856], [8.564, 7.834, 10.64], [4.71, 5.647, 6.197], [8.576, 3.296, 10.172], [0.608, 2.029, 7.842], [0.932, 1.259, 5.332], [1.068, 0.549, 10.033], [3.703, 7.352, 7.875], [3.283, 5.014, 10.753], [5.804, 9.42, 7.137], [4.784, 2.713, 10.413], [9.769, 5.195, 16.781], [8.168, 1.87, 6.688], [10.499, 1.467, 9.233], [9.794, 10.191, 6.564], [9.272, 0.277, 12.649], [7.373, 8.948, 13.449], [0.197, 9.601, 14.438], [0.265, 6.257, 5.444], [1.03, 7.616, 7.516], [5.348, 8.243, 6.069], [2.071, 10.156, 6.986], [5.714, 8.797, 8.641], [7.937, 3.423, 7.061], [10.05, 2.662, 10.218], [8.584, 0.428, 7.311], [2.573, 1.214, 10.21], [3.677, 3.742, 9.86], [7.405, 5.364, 11.865], [6.418, 3.913, 6.884], [10.377, 4.962, 6.351], [2.784, 7.264, 5.459], [4.195, 7.375, 10.362], [4.88, 4.677, 14.446], [8.716, 4.547, 11.248], [6.152, 4.374, 11.65], [0.256, 6.779, 8.682], [6.026, 2.742, 11.439], [3.179, 3.542, 16.383], [2.973, 2.084, 6.763], [9.429, 7.466, 9.322], [0.846, 8.879, 5.117], [0.331, 1.861, 14.144], [8.918, 4.305, 6.106], [9.938, 0.495, 14.197], [3.394, 0.063, 23.722], [10.013, 7.06, 22.259], [5.88, 1.811, 21.959], [5.854, 7.15, 18.176], [5.877, 5.31, 21.966], [9.854, 7.1, 20.105], [4.611, -0.002, 20.128], [8.093, 3.408, 14.922], [9.7, 3.562, 20.126], [9.85, 0.222, 20.078], [0.628, 8.809, 21.966], [0.064, 3.867, 16.272], [0.626, 5.312, 21.972], [6.759, 4.925, 15.283], [8.742, 0.586, 15.264], [2.1, 1.812, 23.351], [1.448, 2.626, 15.734], [8.642, 3.56, 23.727], [8.603, 1.816, 21.763], [4.596, 8.887, 17.929], [6.156, 3.434, 16.495], [3.356, 1.818, 21.767], [7.36, 0.04, 19.916], [10.013, 3.561, 22.256], [0.54, 0.575, 18.306], [3.686, 2.079, 14.396], [7.702, 1.941, 16.333], [8.458, 1.912, 19.688], [5.878, 8.81, 21.963], [7.226, 8.909, 17.987], [9.328, 6.06, 15.507], [3.354, 8.809, 21.77], [3.391, 3.56, 23.725], [8.6, 5.31, 21.77], [2.099, 5.31, 23.355], [3.441, 8.735, 19.666], [4.22, 3.376, 20.02], [5.99, 0.049, 18.398], [2.099, 8.809, 23.354], [8.502, 8.868, 19.588], [8.642, 0.063, 23.717], [8.64, 7.061, 23.729], [7.348, 8.809, 23.351], [7.416, 6.93, 19.45], [10.016, 0.061, 22.25], [6.201, 3.559, 23.776], [3.351, 5.31, 21.769], [7.35, 1.812, 23.347], [3.39, 7.06, 23.724], [4.766, 0.061, 22.252], [6.203, 0.063, 23.777], [0.951, 3.559, 23.783], [8.508, 5.19, 19.653], [7.348, 5.309, 23.354], [6.932, 1.902, 18.354], [3.197, 1.589, 19.668], [0.953, 0.062, 23.777], [0.95, 7.063, 23.786], [6.2, 7.061, 23.779], [10.074, 8.918, 18.148], [6.294, 0.46, 16.392], [2.136, 10.288, 19.29], [4.762, 3.56, 22.251], [8.602, 8.807, 21.768], [1.52, 2.278, 18.886], [2.051, 7.466, 19.092], [0.628, 1.812, 21.963], [4.763, 7.058, 22.253], [4.424, 1.578, 18.091], [5.53, 3.473, 18.432], [4.717, 7.246, 20.065], [7.071, 3.84, 19.786], [5.177, 7.914, 13.0], [9.311, 1.601, 17.81], [7.387, 6.723, 10.946], [10.048, 4.383, 13.737], [4.943, 5.362, 18.157], [4.159, 1.002, 13.057], [6.495, 6.706, 16.26], [8.444, 8.494, 15.711], [1.529, 9.306, 12.54], [1.51, 0.799, 16.548], [3.851, 0.085, 16.015], [2.62, 5.105, 19.269], [0.391, 7.45, 18.704], [5.682, 1.734, 12.605], [0.249, 5.944, 17.846], [4.001, 9.869, 13.67], [7.469, 5.73, 13.407]]}, "run_times": ["melt and quench of 2 cells with the learned potential PET-MAD, 64 runs (161 atoms): 2,512 to 5,317 s each on 4 vCPUs (AMD EPYC, Intel Xeon).", "r²SCAN relaxation, 128 runs (161 atoms): 124 to 1,238 s each on 16 vCPUs (AMD EPYC, Intel Xeon).", "HSE06 single point, 4 runs (161 atoms): 548 to 778 s each on 16 vCPUs (AMD EPYC, Intel Xeon)."]}